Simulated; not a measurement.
{"formula": "CsNF6", "space_group": "R-3m", "property": "refractive index and optical absorption", "method": {"name": "r²SCAN by independent particles, moved to HSE06's gap, without excitons, local fields, phonons or spin–orbit coupling", "program": "dft", "known_error": "In our tests on 54 crystals with direct gaps over 1.2 eV, it missed the refractive index measured below the gap by 3% on average, while Abbe numbers were about a quarter too high, and absorption near the edge was often only half the measured."}, "notes": ["The onsets rest on HSE06's gap, which is too narrow in such halides, and leave out excitons, which lower a real edge and so take back part of that error. In our tests on five, that gap lay from 1.5 eV under the measured edge of absorption to 0.3 above it.", "The remaining notes are on the crystal's structure and ground state.", "The gap of a halide in r²SCAN is typically 25 to 35% too narrow, by our tests."], "caution": "Some of these results are doubtful; see the notes after them.", "structure": {"cell": {"a": 5.691, "c": 13.694}, "sites": [["Cs", "3a", 0, 0, 0], ["N", "3b", 0, 0, 0.5], ["F", "18h", 0.1297, 0.8703, 0.4342]], "relaxed_in": "r²SCAN", "starting_structure": "a calculated one, made by putting other elements into a structure from the Materials Project or the Crystallography Open Database and relaxing it with the learned potential PET-OMat"}, "values": {"refractive_index_at_long_wavelengths": 1.52, "electronic_permittivity": 2.32, "refractive_index_at_589_nm": 1.54, "refractive_index_at_589_nm_by_polarisation": {"across c": 1.53, "along c": 1.54}, "birefringence_at_long_wavelengths": 0.007, "birefringence_at_589_nm": 0.009, "abbe_number": 52, "onset_of_direct_absorption_at_1_per_μm_eV": 4.98, "onset_above_band_gap_eV": 0.44, "onset_of_direct_absorption_at_10_per_μm_eV": 5.72, "direct_absorption_at_589_nm_per_μm": 0, "efficiency_of_an_ideal_solar_cell_0.5_μm_thick_by_direct_absorption_percent": 0.0}, "ground_state": {"method": "r²SCAN", "program": "dft", "energy_above_hull_meV_per_atom": 235, "magnetic_order": "none"}, "notes_on_the_results": {"notes": ["Every transition is moved up by 1.94 eV, which makes the least direct gap 4.68 eV, as in HSE06. The band gap in HSE06 is 4.54 eV, and without phonons nothing is absorbed between the two.", "The transition across r²SCAN's least direct gap, at Γ, is forbidden or nearly so: its Kane energy 2|p|²/m is under 0.01 eV. No transition at that point up to 3.0 eV higher has a mean Kane energy of 1 eV.", "Direct absorption that is under 1 per μm, but can still matter in a thick piece, begins at the least direct gap of 4.68 eV.", "Some polarisation reaches 1 per μm at 4.92 eV, but from 5.24 to 5.43 eV none does, and only at 5.51 eV do they all. By axis, it is first reached at 5.43 eV across c and 4.92 eV along c. In between, the strongest absorption falls back to 0.00 per μm, at 5.34 eV.", "Up to 12 eV, the mean ε₂, smoothed by 0.1 eV, has 5 peaks, of which the lowest in energy and the most prominent are 0.14 at 5.1 eV, 1.3 at 6.0 eV, 8.4 at 10.1 eV and 5.2 at 11.9 eV.", "A weaker band lies below the main absorption, and the onset at 1 per μm may be either's."]}, "run_times": {"this_property": ["HSE06 single point (8 atoms, 4×4×4 k-mesh): 4 s on 16 vCPUs (AMD EPYC).", "r²SCAN single point with independent-particle optics (8 atoms, 5×5×5 k-mesh, 55 bands, k·p interpolation between the k-points): 14 s on 4 vCPUs (AMD EPYC).", "r²SCAN single point with independent-particle optics (8 atoms, 5×5×5 k-mesh, 1 k-point for the optics, 14 empty bands): 6 s on 4 vCPUs (AMD EPYC).", "Together these used 2.4 vCPU-minutes."]}}